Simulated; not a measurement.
{"formula": "C19H30I2N5Rh", "space_group": "P1", "property": "relaxed structure and formation energy", "method": {"name": "r²SCAN+rVV10", "program": "dft", "known_error": "On molecular and organic crystals with hydrogen in our tests, none with a Hubbard U, it put 14 formation energies 0.1 eV per atom below their measured enthalpies, and made volumes 5% too small, on average. Its competing phases and elements may have used any of our builds. Put on one zero, their energies agreed within 0.13 meV per atom in nine of ten, but about one magnetic run in fifty ended in another state."}, "notes": ["The values with spin–orbit coupling rest on a further run, with no atom moved. All the others leave it out.", "The hull is built from a list of measured and predicted phases of these elements, in the same method. Most of those were relaxed by a learned potential and then loosely by DFT, which in a few left the potential's cell as it was.", "In our tests the cohesive energies of 22 transition metals missed by 0.4 eV per atom on average, and a compound carries its elements' errors in proportion.", "The formation energy leaves out zero-point energy, which matters with so much hydrogen.", "The cohesive energy is relative to free atoms, and not to free molecules.", "An organic compound can lie far above the hull and still keep, since its bonds change only over high barriers.", "The groups are judged by their atoms' distances, and leave out bonds to metals.", "A label such as N1 counts that element's sites, in the structure's order.", "The formation energy is relative to N₂ molecules, H₂ molecules, fcc Rh, graphite and solid I₂.", "Our list of phases has no other structure of this formula, so none was compared.", "In a crystal of molecules, the gap in r²SCAN+rVV10 was typically 35 to 45% narrower than by G₀W₀ in our tests.", "With spin–orbit coupling a gap in r²SCAN+rVV10 is usually too narrow, so it needn't be nearer the real one than the gap without."], "values": {"formation_energy_eV_per_atom": -0.107, "energy_above_hull_meV_per_atom": 148, "cohesive_energy_eV_per_atom": 4.48, "band_gap_eV": 3.44, "gap_is_direct": false, "least_direct_gap_eV": 3.47, "density_g_per_cm3": 2.04, "volume_Å3_per_atom": 9.8, "magnetic_order": "none", "formation_energy_with_spin_orbit_eV_per_atom": -0.106, "band_gap_with_spin_orbit_eV": 3.29, "least_direct_gap_with_spin_orbit_eV": 3.31, "covalent_groups_of_non_metals_per_formula_unit": {"C17H27N4": 1, "C2H3N": 1}, "dimensions_of_bonding": 0, "is_polar": true, "nearest_neighbours_Å": {"H–C": 1.08, "N–C": 1.15, "Rh–C": 1.97, "Rh–I": 2.8}, "neighbours": {"N1, N2, N4 and N5": "3 C at 1.35 to 1.46 Å", "N3": "1 C at 1.15 Å and 1 Rh at 2.10 Å (C–N–Rh 169°)", "H1, H2, H3, H4, H5, H6, H7, H8, H9, H10, H11, H12, H13, H14, H15, H16, H17, H18, H19, H20, H21, H22, H23, H24, H25, H26, H27, H28, H29 and H30": "1 C at 1.08 to 1.10 Å", "Rh": "3 C (1 at 1.97, 1 at 1.98 and 1 at 2.08 Å), 1 N at 2.10 Å and 2 I at 2.80 and 2.81 Å [RhC₃NI₂ octahedron, angles 81 to 101°; 2 more N at 2.84 to 2.85 Å]", "C1, C2, C9 and C11": "2 H at 1.09 to 1.10 Å (107 to 110° apart), 1 N at 1.45 to 1.46 Å and 1 C at 1.52 to 1.54 Å (N–C–C 108 to 114°)", "C3, C4, C5 and C8": "2 H at 1.09 to 1.10 Å (106 to 107° apart) and 2 C at 1.52 Å (C–C–C 110 to 114°)", "C6, C12 and C13": "3 H at 1.09 to 1.10 Å and 1 C at 1.44 to 1.52 Å", "C7": "1 N at 1.15 Å and 1 C at 1.44 Å (N–C–C 179°)", "C10, C14, C16 and C17": "1 H at 1.08 Å, 1 C at 1.36 Å and 1 N at 1.38 to 1.39 Å (C–C–N 106 to 107°)", "C15": "1 H at 1.09 Å, 2 C at 1.53 and 1.54 Å (C–C–C 113°) and 1 Rh at 2.08 Å", "C18 and C19": "2 N at 1.35 Å (105° apart) and 1 Rh at 1.97 to 1.98 Å", "I1 and I2": "1 Rh at 2.80 to 2.81 Å"}, "lowest_mixture_of_other_formulas": [{"formula": "CH4", "space_group": "I-43m", "share_of_atoms": 0.285, "formation_energy_eV_per_atom": -0.258, "structure_is_from": "the Materials Project"}, {"formula": "C", "share_of_atoms": 0.276}, {"formula": "NH3", "space_group": "P2_13", "share_of_atoms": 0.21, "formation_energy_eV_per_atom": -0.365, "structure_is_from": "the Materials Project"}, {"formula": "NH4I", "space_group": "P4/nmm", "share_of_atoms": 0.21, "formation_energy_eV_per_atom": -0.499, "structure_is_from": "the Materials Project"}, {"formula": "Rh", "share_of_atoms": 0.018}], "energy_above_that_mixture_meV_per_atom": 148}, "structure": {"cell": {"a": 7.579, "b": 8.305, "c": 10.546, "alpha": 68.13, "beta": 72.88, "gamma": 67.1}, "sites": [["N", "1a", 0, 0, 0], ["N", "1a", 0.0235, 0.3581, 0.572], ["N", "1a", 0.3467, 0.2323, 0.8069], ["N", "1a", 0.747, 0.2341, 0.0134], ["N", "1a", 0.7888, 0.5529, 0.6629], ["H", "1a", 0.1351, 0.8313, 0.2603], ["H", "1a", 0.1565, 0.1282, 0.504], ["H", "1a", 0.1902, 0.7516, 0.9773], ["H", "1a", 0.2221, 0.1136, 0.6557], ["H", "1a", 0.2557, 0.9435, 0.8607], ["H", "1a", 0.2619, 0.6263, 0.217], ["H", "1a", 0.3265, 0.9961, 0.0587], ["H", "1a", 0.347, 0.3419, 0.3624], ["H", "1a", 0.3884, 0.6424, 0.407], ["H", "1a", 0.4453, 0.8404, 0.2945], ["H", "1a", 0.4039, 0.3375, 0.5145], ["H", "1a", 0.4785, 0.7912, 0.0211], ["H", "1a", 0.5034, 0.4591, 0.9637], ["H", "1a", 0.518, 0.0098, 0.4057], ["H", "1a", 0.5719, 0.629, 0.2575], ["H", "1a", 0.5348, 0.6934, 0.7709], ["H", "1a", 0.5371, 0.096, 0.1356], ["H", "1a", 0.5594, 0.9936, 0.5651], ["H", "1a", 0.6006, 0.4463, 0.1013], ["H", "1a", 0.6127, 0.6751, 0.5036], ["H", "1a", 0.7334, 0.7825, 0.7197], ["H", "1a", 0.7355, 0.2043, 0.2792], ["H", "1a", 0.7718, 0.082, 0.6501], ["H", "1a", 0.773, 0.6347, 0.9476], ["H", "1a", 0.7661, 0.2056, 0.4368], ["H", "1a", 0.7731, 0.9651, 0.8287], ["H", "1a", 0.7872, 0.1902, 0.7615], ["H", "1a", 0.861, -0.0004, 0.3913], ["H", "1a", 0.8666, 0.7903, 0.1189], ["H", "1a", 0.9183, 0.4257, 0.3837], ["Rh", "1a", 0.0528, 0.3828, 0.8533], ["C", "1a", 0.1992, 0.8834, 0.9688], ["C", "1a", 0.1945, 0.2032, 0.5525], ["C", "1a", 0.2772, 0.7538, 0.2137], ["C", "1a", 0.3292, 0.8614, 0.0635], ["C", "1a", 0.3741, 0.256, 0.467], ["C", "1a", 0.4294, 0.7131, 0.2982], ["C", "1a", 0.5135, 0.1722, 0.7828], ["C", "1a", 0.5473, 0.0848, 0.4594], ["C", "1a", 0.6393, 0.4266, 0.9984], ["C", "1a", 0.6865, 0.0831, 0.087], ["C", "1a", 0.6923, 0.6579, 0.7616], ["C", "1a", 0.7222, 0.0983, 0.754], ["C", "1a", 0.7377, 0.125, 0.388], ["C", "1a", 0.7451, 0.5777, 0.5379], ["C", "1a", 0.7671, 0.5435, 0.8977], ["C", "1a", 0.8464, 0.9351, 0.0787], ["C", "1a", 0.8932, 0.4545, 0.4804], ["C", "1a", 0.9392, 0.1849, 0.9605], ["C", "1a", 0.9616, 0.4215, 0.6838], ["I", "1a", 0.1155, 0.37, 0.1073], ["I", "1a", 0.1712, 0.6922, 0.7004]], "relaxed_in": "r²SCAN+rVV10", "before_relaxation": {"source": "a measured one from the Crystallography Open Database", "space_group": "P1", "cell": {"a": 7.613, "b": 8.359, "c": 10.677, "alpha": 68.73, "beta": 73.16, "gamma": 66.54}, "sites": [["N", "1a", 0, 0, 0], ["N", "1a", 0.0335, 0.3441, 0.5789], ["N", "1a", 0.3489, 0.2271, 0.8151], ["N", "1a", 0.7477, 0.2346, 0.0118], ["N", "1a", 0.793, 0.5384, 0.6694], ["H", "1a", 0.134, 0.8195, 0.2496], ["H", "1a", 0.1831, 0.1127, 0.524], ["H", "1a", 0.2024, 0.7604, 0.9801], ["H", "1a", 0.2437, 0.1153, 0.6546], ["H", "1a", 0.2616, 0.9332, 0.8792], ["H", "1a", 0.2755, 0.6346, 0.2134], ["H", "1a", 0.3105, 0.9831, 0.0708], ["H", "1a", 0.3462, 0.3247, 0.3828], ["H", "1a", 0.3637, 0.6634, 0.3995], ["H", "1a", 0.4015, 0.8491, 0.305], ["H", "1a", 0.4119, 0.3192, 0.5144], ["H", "1a", 0.4608, 0.7998, 0.037], ["H", "1a", 0.5186, 0.4609, 0.9654], ["H", "1a", 0.5294, 0.0164, 0.4062], ["H", "1a", 0.539, 0.6608, 0.2729], ["H", "1a", 0.5491, 0.6692, 0.7776], ["H", "1a", 0.5617, 0.0865, 0.1283], ["H", "1a", 0.5789, 0.9949, 0.5484], ["H", "1a", 0.6082, 0.4493, 0.0884], ["H", "1a", 0.6433, 0.6416, 0.5044], ["H", "1a", 0.7139, 0.7638, 0.7279], ["H", "1a", 0.7211, 0.206, 0.2907], ["H", "1a", 0.7578, 0.0966, 0.6579], ["H", "1a", 0.762, 0.6284, 0.9411], ["H", "1a", 0.7684, 0.1884, 0.4326], ["H", "1a", 0.7705, 0.9721, 0.8117], ["H", "1a", 0.7812, 0.173, 0.7674], ["H", "1a", 0.8486, 0.0143, 0.3765], ["H", "1a", 0.8515, 0.815, 0.1137], ["H", "1a", 0.9197, 0.4202, 0.4033], ["Rh", "1a", 0.0513, 0.3794, 0.8592], ["C", "1a", 0.202, 0.8818, 0.9734], ["C", "1a", 0.2095, 0.1897, 0.5635], ["C", "1a", 0.2694, 0.7553, 0.213], ["C", "1a", 0.3228, 0.8608, 0.0706], ["C", "1a", 0.3803, 0.2472, 0.4734], ["C", "1a", 0.4059, 0.7298, 0.3061], ["C", "1a", 0.5118, 0.1683, 0.7898], ["C", "1a", 0.5571, 0.0796, 0.457], ["C", "1a", 0.6412, 0.426, 0.9985], ["C", "1a", 0.6892, 0.0855, 0.0827], ["C", "1a", 0.6905, 0.6456, 0.7638], ["C", "1a", 0.7226, 0.0966, 0.7537], ["C", "1a", 0.7399, 0.1262, 0.3827], ["C", "1a", 0.7545, 0.5584, 0.5437], ["C", "1a", 0.7654, 0.5389, 0.898], ["C", "1a", 0.8465, 0.9382, 0.075], ["C", "1a", 0.9047, 0.4379, 0.4893], ["C", "1a", 0.9387, 0.1816, 0.9641], ["C", "1a", 0.9652, 0.4092, 0.6901], ["I", "1a", 0.1085, 0.3761, 0.1041], ["I", "1a", 0.1654, 0.6798, 0.7114]]}}, "measured": ["Measured at 100 K: a = 7.613 Å, b = 8.359 Å, c = 10.677 Å, α = 68.73°, β = 73.16° and γ = 66.54° (Dalton transactions, 2011; COD 7016941). The relaxed volume is 2.4% smaller. In the measured cell, the relaxed fractional coordinates put every atom but H within 0.21 Å of its measured place, and every H within 0.35 Å. A measured place of H is often rough, above all where it was found with X-rays, which hardly see H and put it too near the atom that it is bonded to. One C atom's nearest N in the measured crystal lies at 1.13 Å, and in the relaxed one those two lie 1.15 Å apart. Either the calculation or the measurement may be at fault, since published coordinates are often much less sure than the cell."], "notes_on_the_results": {"notes": ["DFT reaches this structure both by itself and after a learned potential has taken the relaxation's first steps. No distortion of lower symmetry was looked for, except any that an order of spins or orbitals brings, so the crystal may be unstable against one.", "The strongest bonds, judged by their lengths, form separate RhC₁₉N₅H₃₀I₂ groups, and the shortest contact between those is H–H at 2.18 Å. Between atoms other than H it is N–C at 3.40 Å.", "No moments survive from a start with parallel spins.", "The band gap is indirect, from the zone-boundary point k = (0, 0, 0.5) to Γ. The least direct gap lies at a point near k = (0.05, 0.15, −0.13). Here k is in the reciprocal axes of the conventional cell."]}, "run_times": {"relaxation_and_ground_state": ["The learned potential PET-MAD, first guess at the structure, which DFT may not use (57 atoms): 63 s on 4 vCPUs (AMD EPYC).", "r²SCAN+rVV10 single point, 3 runs (57 atoms): from 10 s (12 k-points) to 22 s (18 k-points, spin-polarised) on 16 vCPUs, summing to 50 s.", "r²SCAN+rVV10 relaxation, 3 runs (57 atoms): from 24 s (12 k-points, 9 steps) to 44 s (80 k-points, 2 steps) on 16 vCPUs (AMD EPYC), summing to 1.9 min.", "r²SCAN+rVV10 single point with band energies, 2 runs (57 atoms, 18 k-points): 18 s (bands at 16 k-points) and 64 s (bands at 93 k-points) on 16 vCPUs (AMD EPYC).", "r²SCAN+rVV10+SOC single point with band energies, 2 runs (57 atoms, 12 k-points): 34 s (bands at 14 k-points) and 46 s (with a search for the band edges over many further k-points) on 16 vCPUs (AMD EPYC).", "Together these used 91 vCPU-minutes."]}}